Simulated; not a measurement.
{"material": "amorphous SiO₂/largely crystalline HfO₂ with an oxide layer of Eu", "family": "dipole layers between amorphous silica and largely crystalline hafnia", "design": {"dopant": "Eu", "codopant": null, "share": 50}, "added_cations_1e14_per_cm2": {"Eu": 7.26}, "method": "Learned potentials made this structure. NEP89 quenched the two films, and PET-MAD relaxed them, and then, with every mass set to 25 u, melted the middle of the stack at 5000 K, held it at 3200 K for 4.5 ps, cooled it to 1400 K in 9 ps and then to 100 K, and relaxed it. r²SCAN in VASP at 420 eV (PAW, Γ point, dipole correction) then relaxed it for up to 12 steps, towards 0.12 eV/Å. Atoms tagged 0 stayed where the potentials put them, and those tagged 2 moved as one body. A threshold shift is the vacuum step of a blank, which is the same stack with a layer of HfO₂, less this stack's. The learned potential is poor for open 4f shells, so it melted Y in place of Eu, and only the DFT relaxation tells the two apart. There Eu is trivalent, with its 4f electrons held in the core, so their levels are left out of the gap. Our DFT code has no PAW file of Eu, Gd or Yb with 4f in the core, so VASP calculated these cells. The undoped ones are our DFT code's.", "check_against_measurements": "This method missed its check: for six elements, differences between mean shifts were 0.32 V off, where 0.25 was allowed and predicting no change gives 0.44. That supports a large change's direction, and not its size. The other quantities are unchecked. No measured shift was compared for Eu.", "limits": "There is no silicon channel, gate metal or fixed charge, and the layer was put at the interface by hand. The potentials have no explicit long-range electrostatics. PET-MAD's energies favour large dipoles more than r²SCAN's do, so it probably exaggerates differences between layers. The slab's free faces can set its gap. The melt's height is fixed by an assumed volume for each oxide, which the added thickness mostly repeats.", "note": "This is one small glass. Its step scatters from glass to glass by 0.6 to 1.2 V, depending on the layer, so only the mean of many is a prediction. A state's shares are of its weight inside VASP's PAW spheres, and another division would give other shares.", "zero_of_the_shifts": "The blank only adds HfO₂ to HfO₂, which should shift nothing, yet its vacuum step lies 0.26 ± 0.05 V from that of the stack with no layer, for an unknown cause. So the zero of these shifts is unsure by about that much, and those from the blank were mostly more negative than the measured ones.", "threshold_shift_of_all_cells_V": {"mean": -0.406, "standard_error": 0.071, "cells": 128, "mean_from_the_stack_with_no_layer": -0.141}, "r2SCAN": {"vacuum_step_hafnia_less_silica_eV": -1.494, "slab_gap_eV": 3.653, "highest_filled_state_shares": {"O": 0.94, "Si": 0.01, "Hf": 0.0, "Eu": 0.05}, "lowest_empty_state_shares": {"O": 0.15, "Si": 0.0, "Hf": 0.79, "Eu": 0.07}, "threshold_shift_V": -0.146, "largest_force_left_eV_per_angstrom": 0.355, "dopants": {"Eu": {"effective_coordination_number": 5.51, "oxygen_bond_angstrom": 2.309, "share_of_its_oxygens_on_Si": 0.38, "share_of_its_oxygens_on_Hf": 0.68}}, "Si_O_Si_bridges": 43, "oxygens_on_one_Si": 10, "O_O_bonds": 0}, "HSE06_on_that_structure": {"slab_gap_eV": 4.836}, "structure_from_the_learned_potentials": {"cell_angstrom": [10.5, 10.5, 29.0], "elements": "O O Si O Si O Si O O O O Si O Si O O Si O O O O O O Si O O O O Si O O O Si Si Si O O Si O O Si O Si O O Si Si O O Si O Si Si O Si Si O O O O O O O O O O O Si O O Si Si O O Hf Hf O O O Hf Hf O O O O Hf Hf O Hf O Hf Hf O O O O O O O Hf Hf O O O O O O O O O Hf Hf O O O Hf Hf O O Hf O Hf O O O O Hf O Hf Hf O Hf Hf O O O O O Hf O Hf O O O Eu O O O O O Eu O O Eu O O O Eu Eu Eu O O Eu Eu", "tags": "00001100111011010101000000110000100001011011001110101111010001100100101011122122111212212221211121221111211112211212122221222111222112221212122111111111111111111111", "positions_angstrom": [[2.664, 7.051, 7.338], [5.564, 3.476, 7.809], [6.219, 0.589, 6.839], [2.446, 10.055, 8.749], [5.119, 4.457, 11.566], [8.276, 10.445, 10.416], [6.163, 3.412, 6.309], [1.375, 8.033, 5.305], [6.693, 9.25, 15.218], [6.388, 6.706, 9.689], [10.141, 9.11, 11.94], [8.824, 4.387, 7.127], [4.752, 6.054, 11.619], [5.165, 10.24, 11.453], [7.292, 1.156, 7.951], [2.079, 8.382, 12.758], [5.41, 6.345, 5.815], [3.884, 7.298, 9.584], [6.736, 7.254, 5.506], [0.186, 10.438, 9.713], [0.376, 8.959, 7.556], [8.032, 5.595, 7.807], [9.531, 3.603, 8.367], [0.558, 3.048, 8.389], [3.46, 4.846, 8.388], [6.916, 9.828, 6.105], [4.55, 3.882, 12.955], [5.858, 0.544, 10.234], [0.179, 8.973, 5.958], [4.008, 6.889, 5.121], [3.392, 2.081, 8.409], [5.607, 4.732, 5.491], [0.208, 2.846, 11.373], [7.649, 8.38, 6.297], [3.836, 6.4, 8.265], [9.908, 4.815, 5.986], [5.872, 1.86, 5.842], [9.776, 10.407, 11.012], [5.21, 6.528, 7.414], [1.226, 8.123, 10.097], [7.793, 3.179, 11.556], [7.77, 8.082, 7.907], [5.168, 7.227, 10.566], [8.833, 6.728, 10.247], [9.162, 8.438, 5.659], [3.307, 0.58, 7.787], [7.865, 6.786, 8.97], [10.183, 1.321, 11.822], [9.36, 3.812, 11.528], [0.934, 4.253, 5.881], [1.253, 3.21, 12.537], [4.21, 3.451, 8.673], [7.29, 0.977, 9.604], [5.64, 10.473, 13.048], [1.062, 9.298, 8.982], [5.966, 0.044, 14.678], [0.987, 2.714, 5.259], [4.605, 3.611, 10.268], [1.383, 4.032, 7.41], [1.86, 5.415, 5.247], [4.829, 0.07, 7.535], [0.946, 2.948, 9.95], [7.676, 2.44, 10.136], [2.594, 0.757, 6.332], [7.766, 3.491, 6.327], [7.563, 5.097, 14.128], [0.278, 0.039, 5.452], [2.464, 6.873, 5.718], [4.432, 0.268, 15.274], [0.528, 1.597, 7.641], [0.92, 8.009, 11.705], [1.073, 1.298, 6.111], [4.755, 3.307, 20.132], [7.542, 2.394, 12.894], [8.78, 8.691, 19.734], [2.396, 8.724, 23.458], [0.926, 8.727, 22.065], [7.443, 3.583, 19.381], [8.897, 8.735, 21.857], [2.398, 1.722, 23.458], [8.349, 1.724, 16.423], [4.725, 0.036, 20.258], [7.512, 0.024, 20.07], [1.251, 10.476, 23.879], [9.913, 5.19, 17.572], [2.397, 5.22, 23.456], [10.314, 3.474, 22.342], [10.259, 4.783, 14.155], [7.651, 5.226, 23.442], [3.695, 6.973, 23.828], [5.06, 6.975, 22.352], [3.356, 1.778, 19.683], [3.694, 10.474, 23.833], [9.99, 8.997, 17.982], [7.262, 3.702, 16.515], [7.483, 6.548, 16.894], [8.897, 1.725, 21.86], [2.497, 6.827, 19.323], [0.929, 5.223, 22.059], [5.058, 10.474, 22.355], [3.643, 5.234, 19.739], [1.881, 3.369, 15.637], [4.57, 1.531, 18.105], [1.948, 1.464, 17.715], [3.643, 8.728, 21.872], [6.794, 4.479, 11.51], [4.773, 8.708, 18.274], [2.266, 10.207, 19.541], [4.688, 3.191, 16.15], [6.172, 8.726, 22.059], [5.061, 3.474, 22.352], [8.511, 1.927, 19.804], [7.096, 1.487, 18.023], [6.175, 1.723, 22.066], [10.05, 7.168, 20.251], [10.316, 6.975, 22.341], [3.426, 8.507, 19.788], [8.948, 6.978, 23.81], [6.504, 10.473, 23.877], [7.65, 8.726, 23.444], [8.9, 5.227, 21.857], [6.02, 10.4, 18.723], [1.25, 3.475, 23.879], [8.946, 10.478, 23.82], [3.647, 1.722, 21.872], [9.46, 0.36, 15.542], [8.787, 5.273, 15.751], [10.033, 3.355, 20.162], [7.652, 1.724, 23.448], [10.312, 10.478, 22.345], [3.695, 3.47, 23.828], [3.212, 1.843, 16.124], [5.867, 3.344, 17.937], [6.175, 5.226, 22.058], [6.505, 3.478, 23.873], [1.253, 6.972, 23.873], [4.868, 6.977, 20.253], [8.945, 3.476, 23.813], [0.562, 0.053, 18.497], [3.646, 5.221, 21.872], [6.196, 7.11, 18.302], [0.928, 1.726, 22.063], [6.506, 6.977, 23.872], [9.725, 1.623, 18.144], [6.2, 3.464, 14.384], [10.089, 10.487, 20.211], [2.43, 3.638, 19.187], [6.771, 1.373, 15.149], [9.244, 7.062, 14.828], [3.625, 0.132, 11.538], [0.264, 2.117, 14.367], [9.652, 3.11, 15.93], [5.098, 5.265, 18.252], [1.657, 5.071, 13.578], [7.515, 7.019, 19.734], [0.559, 6.472, 12.147], [5.434, 8.631, 11.297], [8.564, 8.635, 16.073], [8.915, 6.021, 12.559], [8.979, 5.321, 19.59], [1.997, 0.922, 14.692], [7.325, 8.953, 18.071], [0.682, 3.481, 17.685], [3.119, 10.072, 13.488]]}, "structure_after_r2SCAN": {"cell_angstrom": [10.5, 10.5, 29.0], "elements": "O O Si O Si O Si O O O O Si O Si O O Si O O O O O O Si O O O O Si O O O Si Si Si O O Si O O Si O Si O O Si Si O O Si O Si Si O Si Si O O O O O O O O O O O Si O O Si Si O O Hf Hf O O O Hf Hf O O O O Hf Hf O Hf O Hf Hf O O O O O O O Hf Hf O O O O O O O O O Hf Hf O O O Hf Hf O O Hf O Hf O O O O Hf O Hf Hf O Hf Hf O O O O O Hf O Hf O O O Eu O O O O O Eu O O Eu O O O Eu Eu Eu O O Eu Eu", "tags": "00001100111011010101000000110000100001011011001110101111010001100100101011122122111212212221211121221111211112211212122221222111222112221212122111111111111111111111", "positions_angstrom": [[2.664, 7.051, 7.338], [5.564, 3.476, 7.809], [6.219, 0.589, 6.839], [2.446, 10.055, 8.749], [4.944, 4.447, 11.568], [8.232, 10.388, 10.395], [6.163, 3.412, 6.309], [1.375, 8.033, 5.305], [6.318, 9.33, 15.013], [6.428, 6.712, 9.725], [10.174, 9.147, 11.91], [8.824, 4.387, 7.127], [4.781, 6.069, 11.589], [5.007, 10.276, 11.327], [7.292, 1.156, 7.951], [2.094, 8.401, 12.755], [5.41, 6.345, 5.815], [3.9, 7.312, 9.571], [6.736, 7.254, 5.506], [0.153, 10.433, 9.658], [0.376, 8.959, 7.556], [8.032, 5.595, 7.807], [9.531, 3.603, 8.367], [0.558, 3.048, 8.389], [3.46, 4.846, 8.388], [6.916, 9.828, 6.105], [4.182, 3.996, 12.92], [5.796, 0.534, 10.143], [0.179, 8.973, 5.958], [4.008, 6.889, 5.121], [3.392, 2.081, 8.409], [5.607, 4.732, 5.491], [0.178, 2.892, 11.281], [7.649, 8.38, 6.297], [3.836, 6.4, 8.265], [9.908, 4.815, 5.986], [5.872, 1.86, 5.842], [9.748, 10.404, 10.95], [5.21, 6.528, 7.414], [1.25, 8.133, 10.081], [7.83, 3.13, 11.637], [7.77, 8.082, 7.907], [5.179, 7.256, 10.554], [8.883, 6.794, 10.185], [9.162, 8.438, 5.659], [3.307, 0.58, 7.787], [7.88, 6.798, 8.946], [10.14, 1.356, 11.7], [9.326, 3.857, 11.382], [0.934, 4.253, 5.881], [1.161, 3.26, 12.482], [4.21, 3.451, 8.673], [7.256, 0.943, 9.596], [5.397, 10.711, 12.896], [1.067, 9.301, 8.967], [5.64, 0.172, 14.538], [0.987, 2.714, 5.259], [4.53, 3.589, 10.27], [1.383, 4.032, 7.41], [1.86, 5.415, 5.247], [4.829, 0.07, 7.535], [1.003, 2.966, 9.918], [7.632, 2.361, 10.246], [2.594, 0.757, 6.332], [7.766, 3.491, 6.327], [7.359, 5.283, 14.037], [0.278, 0.039, 5.452], [2.464, 6.873, 5.718], [4.11, 0.443, 15.116], [0.528, 1.597, 7.641], [0.951, 8.021, 11.684], [1.073, 1.298, 6.111], [4.432, 3.474, 19.861], [7.93, 2.48, 13.092], [8.41, 8.881, 19.497], [2.019, 8.899, 23.183], [0.549, 8.902, 21.789], [7.07, 3.712, 19.194], [8.52, 8.91, 21.582], [2.021, 1.897, 23.182], [8.021, 1.901, 16.291], [4.356, 0.188, 19.998], [7.141, 0.176, 19.847], [0.874, 10.65, 23.603], [9.705, 5.469, 17.363], [2.02, 5.395, 23.18], [9.937, 3.648, 22.067], [10.09, 4.848, 14.05], [7.274, 5.4, 23.167], [3.318, 7.148, 23.552], [4.683, 7.149, 22.077], [3.009, 1.926, 19.451], [3.317, 10.648, 23.558], [9.657, 9.158, 17.785], [6.964, 3.862, 16.4], [7.245, 6.662, 16.795], [8.52, 1.899, 21.585], [2.175, 6.984, 19.012], [0.552, 5.398, 21.784], [4.681, 10.649, 22.079], [3.315, 5.42, 19.484], [1.659, 3.622, 15.563], [4.221, 1.683, 17.881], [1.639, 1.621, 17.575], [3.266, 8.903, 21.596], [6.591, 4.208, 11.719], [4.418, 8.872, 18.016], [1.896, 10.322, 19.311], [4.402, 3.352, 15.978], [5.796, 8.9, 21.783], [4.684, 3.648, 22.076], [8.145, 2.076, 19.58], [6.733, 1.652, 17.85], [5.798, 1.897, 21.79], [9.666, 7.368, 19.994], [9.939, 7.149, 22.065], [3.076, 8.662, 19.518], [8.571, 7.152, 23.535], [6.128, 10.647, 23.601], [7.273, 8.9, 23.168], [8.524, 5.401, 21.582], [5.66, 10.558, 18.485], [0.873, 3.649, 23.603], [8.569, 10.652, 23.545], [3.27, 1.896, 21.596], [9.114, 0.526, 15.413], [8.582, 5.423, 15.604], [9.669, 3.517, 19.892], [7.275, 1.898, 23.172], [9.935, 10.652, 22.07], [3.318, 3.645, 23.552], [2.878, 2.031, 15.974], [5.505, 3.5, 17.763], [5.798, 5.4, 21.782], [6.128, 3.653, 23.598], [0.876, 7.146, 23.598], [4.496, 7.152, 19.999], [8.568, 3.651, 23.538], [0.213, 0.208, 18.279], [3.27, 5.395, 21.596], [5.855, 7.3, 18.061], [0.552, 1.9, 21.787], [6.13, 7.151, 23.596], [9.366, 1.75, 17.948], [5.997, 3.615, 14.257], [9.727, 10.662, 19.97], [2.121, 3.8, 19.05], [6.458, 1.476, 15.039], [9.07, 7.194, 14.662], [3.465, 0.151, 11.27], [-0.234, 2.307, 14.153], [9.309, 3.308, 15.844], [4.776, 5.448, 18.02], [1.675, 5.059, 13.638], [7.092, 7.277, 19.549], [0.57, 6.51, 12.128], [5.376, 8.68, 11.275], [8.285, 8.81, 15.87], [8.876, 6.15, 12.491], [8.535, 5.524, 19.288], [1.629, 1.156, 14.604], [6.967, 9.136, 17.834], [0.355, 3.654, 17.605], [2.797, 10.362, 13.292]]}, "run_times": ["melt and quench of 2 cells with the learned potential PET-MAD, 64 runs (164 atoms): 2,331 to 5,099 s each on 4 vCPUs (AMD EPYC, Intel Xeon).", "r²SCAN relaxation in VASP, 128 runs (164 atoms): 930 to 4,250 s each on 16 vCPUs (AMD EPYC, Intel Xeon).", "HSE06 single point in VASP, 4 runs (164 atoms): 1,273 to 1,551 s each on 16 vCPUs (AMD EPYC)."]}